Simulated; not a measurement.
{"formula": "InTa7O19", "space_group": "P-6c2", "property": "refractive index and optical absorption", "method": {"name": "r²SCAN by independent particles, moved to HSE06's gap, without excitons, local fields, phonons or spin–orbit coupling", "program": "dft", "known_error": "In our tests on 54 crystals with direct gaps over 1.2 eV, it missed the refractive index measured below the gap by 3% on average, while Abbe numbers were about a quarter too high, and absorption near the edge was often only half the measured."}, "notes": ["The onsets share the error of HSE06's gap. In our tests on 25 oxides of early transition metals to which it gave 2 to 4 eV, HSE06 missed the measured gap, mostly an edge of absorption, by 0.4 eV on average, and was usually too wide.", "The remaining notes are on the crystal's structure and ground state.", "The gap in r²SCAN is typically 20 to 30% too narrow, by our tests."], "caution": "Some of these results are doubtful; see the notes after them.", "values": {"refractive_index_at_long_wavelengths": 2.17, "electronic_permittivity": 4.73, "refractive_index_at_589_nm": 2.24, "refractive_index_at_589_nm_by_polarisation": {"across c": 2.22, "along c": 2.26}, "birefringence_at_long_wavelengths": 0.032, "birefringence_at_589_nm": 0.04, "abbe_number": 26, "onset_of_direct_absorption_at_1_per_μm_eV": 4.23, "onset_above_band_gap_eV": 0.58, "onset_of_direct_absorption_at_10_per_μm_eV": 4.94, "direct_absorption_at_589_nm_per_μm": 0, "efficiency_of_an_ideal_solar_cell_0.5_μm_thick_by_direct_absorption_percent": 0.2}, "structure": {"cell": {"a": 6.19, "c": 20.011}, "sites": [["In", "2a", 0, 0, 0], ["Ta", "2c", "1/3", "2/3", 0], ["Ta", "12l", 0.0268, 0.3324, 0.1558], ["O", "4g", 0, 0, 0.1369], ["O", "4h", "1/3", "2/3", 0.1622], ["O", "6k", 0.0493, 0.301, 0.25], ["O", "12l", 0.0987, 0.3678, 0.0553], ["O", "12l", 0.4213, 0.0876, 0.6529]], "relaxed_in": "r²SCAN", "starting_structure": "a calculated one from the Materials Project"}, "ground_state": {"method": "r²SCAN", "program": "dft", "energy_above_hull_meV_per_atom": 32, "magnetic_order": "none"}, "notes_on_the_results": {"notes": ["Every transition is moved up by 1.00 eV, which makes the least direct gap 3.65 eV, as in HSE06. That is also its band gap.", "The transition across r²SCAN's least direct gap, at Γ, is weak: its Kane energy 2|p|²/m is 0.04 eV, as a mean over polarisations (0.05 across c and 0.00 along c). Several states lie at each end, and the Kane energy is summed over those at one end. The first transition at that point whose mean Kane energy is 1 eV or more lies 1.28 eV higher.", "Direct absorption that is under 1 per μm, but can still matter in a thick piece, begins at the least direct gap of 3.65 eV.", "Some polarisation reaches 1 per μm at 3.80 eV, and each has done so by 3.96 eV. But they don't all reach it at once until 4.36 eV. By axis, it is first reached at 3.80 eV across c and 3.96 eV along c.", "Up to 11 eV, the mean ε₂, smoothed, has peaks of 7.8 at 6.5 eV and 4.5 at 9.5 eV.", "Spin–orbit coupling, which is left out, narrows the least direct gap by 0.08 eV, and may move the onsets by as much."]}, "run_times": {"this_property": ["HSE06 single point with band energies (54 atoms, 32 k-points, bands at 3 k-points): 90 s on 32 vCPUs (AMD EPYC).", "r²SCAN single point with independent-particle optics, 2 runs (54 atoms, 50 k-points): 54 s (1 k-point for the optics, 151 empty bands) and 17 min (218 empty bands) on 16 vCPUs (AMD EPYC).", "Together these used 5.7 vCPU-hours."]}}